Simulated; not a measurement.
{"formula": "Sc10Al3Sb3", "space_group": "P-62m", "property": "electric field gradients and quadrupole couplings", "method": {"name": "r²SCAN", "program": "dft", "known_error": "In our tests on 74 crystals, none a known magnet or with a U, 83 quadrupole couplings lay typically 10% from the measured ones, but small ones can be far off, and in four salts with nearly degenerate d orbitals Fe's Mössbauer splittings were mostly 1.6 to 3 times too large."}, "notes": ["The gradients are for atoms at rest. Vzz is the tensor's principal value of largest size. A coupling is the size of eQVzz/h, for the isotope's tabulated quadrupole moment Q (Stone, IAEA, INDC(NDS)-0833, 2021). A site's number counts its element's sites in the structure's order.", "Spin–orbit coupling is left out, which can move the gradients at and beside Sb. In our tests it moved some heavy elements' by next to nothing, and Bi's in Bi₂Se₃ by over half.", "The gradients are those of the magnetic state, whose order, uneven filling of the orbitals or slight distortion can give a site a gradient or an asymmetry that the structure's symmetry forbids. Where it makes a site's atoms differ, the largest is given. An NQR line leaves out the hyperfine field of that order, which would split it."], "caution": "Some of these results are doubtful; see the notes after them.", "values": {"sites": {"Sc1": {"Vzz_1e21_V_per_m2": -3.06, "asymmetry": 0.88, "isotope": "45Sc", "quadrupole_coupling_size_MHz": 16.3, "highest_NQR_line_MHz": 3.2}, "Sc2": {"Vzz_1e21_V_per_m2": 0.79, "asymmetry": 0.19, "isotope": "45Sc", "quadrupole_coupling_size_MHz": 4.19, "highest_NQR_line_MHz": 0.895}, "Sc3": {"Vzz_1e21_V_per_m2": -0.67, "asymmetry": 0.0, "isotope": "45Sc", "quadrupole_coupling_size_MHz": 3.59, "highest_NQR_line_MHz": 0.769}, "Al": {"Vzz_1e21_V_per_m2": 2.3, "asymmetry": 0.35, "isotope": "27Al", "quadrupole_coupling_size_MHz": 8.17, "highest_NQR_line_MHz": 2.4}, "Sb": {"Vzz_1e21_V_per_m2": 11.2, "asymmetry": 0.03, "Vzz_axis": "along c", "isotope": "121Sb", "quadrupole_coupling_size_MHz": 147, "highest_NQR_line_MHz": 44.0}}}, "structure": {"cell": {"a": 8.3, "c": 6}, "sites": [["Sc", "3f", 0.2375, 0, 0], ["Sc", "3g", 0.7637, 0, 0.5], ["Sc", "4h", "1/3", "2/3", 0.2406], ["Al", "3f", 0.6053, 0, 0], ["Sb", "3g", 0.3979, 0, 0.5]], "relaxed_in": "r²SCAN", "starting_structure": "a guess, made by putting other elements into another crystal's structure, and relaxing or resizing it with learned potentials"}, "ground_state": {"method": "r²SCAN", "program": "dft", "energy_above_hull_meV_per_atom": 13, "magnetic_order": "ferromagnetic", "kind_of_order_is_decided_in_this_method": false}, "notes_on_the_results": {"notes": ["By Löwdin's projections, Sb's p orbital along the axis of Vzz holds 1.27 electrons, and the two across it 1.36 each on average. These counts move charge from anions to cations, so they compare only between sites with like neighbours, and to about 0.03 electron. In our tests an imbalance of under 0.2 electron followed the gradient poorly.", "At Sc1, Sc2, Sc3 and Al, a coarser mesh of k-points may change the gradient by up to a quarter, or by 0.04 × 10²¹ V/m² where it is small.", "Where the asymmetry is near 1, Vzz's sign and axis say little.", "The remaining notes are on the crystal's structure and ground state.", "The magnetic order is undecided, since the lowest states are too close to rank with confidence. DFT often gives a metal weak moments that the real one lacks, so this one's may not be real."]}, "run_times": {"this_property": ["r²SCAN single point with electric field gradients, 2 runs (16 atoms, spin-polarised): 61 s (324 k-points) and 97 s (704 k-points) on 16 vCPUs (AMD EPYC).", "r²SCAN single point (16 atoms, 324 k-points, spin-polarised): 74 s on 16 vCPUs (AMD EPYC).", "Together these used 62 vCPU-minutes."]}}